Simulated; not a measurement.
{"material": "Hf0.5Zr0.5O2 with La on 6.25% of the cation sites, Ce on 3.12% of the cation sites and compensating vacancies on 1.56% of the O sites, stress-free", "wanted": "its permittivity, stiffness and piezoelectric constants", "series": ["Hf0.5Zr0.5O2 with 2 X on cation sites, 1 Ce on cation sites and 1 anion vacancy, in a cell of 32 formula units, stress-free: the element X changes", "Hf0.5Zr0.5O2 with 2 La on cation sites, 1 X on cation sites and 1 anion vacancy, in a cell of 32 formula units, stress-free: the element X changes", "Fluorite oxides with 2 La on cation sites, 1 Ce on cation sites and 1 anion vacancy, in a cell of 32 formula units, stress-free: the host changes", "Hf0.5Zr0.5O2 with 2n La on cation sites, n Ce on cation sites and n anion vacancies, in a cell of 32 formula units, stress-free: the number n changes"], "method": "Plane-wave PAW DFT in our DFT code, at 0 K, in a neutral periodic cell of 32 formula units, Zr15Hf14La2CeO63, with a smooth cutoff centred at 570 eV (510 in HSE06). Structures were searched with the learned potential PET-MAD, and relaxed on the forces of r²SCAN+rVV10. The cations are in one fixed quasi-random arrangement. Vacancies and guest anions are on the lowest sites that a search of each stress-free phase found. The search for the tetragonal phase leans against forms in which Hf and Zr lose their eighth bond, so such a form can lie lower. The cell's edges are relaxed and its angles held, but for the monoclinic one. Values in r²SCAN, PBEsol, LDA and HSE06 are each relaxed again in that functional, on its own lattice. Gaps are between the last filled and the first empty level on four k-points that include Γ, after a search for lower electronic states. Optical permittivities and Born charges are by perturbation theory, on k-points that our DFT code refines. The ions' harmonic response, the stiffness and the Berry phases are by finite differences on the k-point (¼, ¼, ¼), and in HSE06 on those four points.", "definitions": "Permittivities are relative and at fixed strain, stiffnesses are at fixed field, and piezoelectric constants are the proper ones. All are those of one domain, with no part from moving walls, hopping defects or a change of phase. Axes 1, 2 and 3 are x, y and z, which lie along or near each cell's a, b and c. In the polar phase a is the long axis, and c points along the polarisation as counted from the fluorite structure. The tetragonal phase has a cell like the fluorite's, and its fourfold axis is that of its largest shift, which is usually a. d33f is along c, with the plane across it clamped. A mean is a third of the trace. The effective polar frequency is that at which one vibration with all the Born charges' strength would give the ions' part of the permittivity. The shifts are means along axis 3, for a field or a strain along it, and linearity is tested only there. Coordinations are Hoppe's effective ones.", "known_errors": ["Mean errors of r²SCAN+rVV10 against measurements at room temperature, with marks that were set beforehand: monoclinic and polar fluorites' static permittivity, 17% on 4 values (mark 25%); bulk yttria-stabilised zirconia's static permittivity, 21% on 4 values (mark 20%) and 44% on 1 change with doping, which misses; doped tetragonal and cubic films' static permittivity, 41% on 6 values (mark 25%), which misses; yttria-stabilised zirconia's optical permittivity, 9% on 1 value (mark 10%).", "For HfO2 and its alloys alone, the sizes were off by these amounts: static permittivity −31 to +145% (8 values).", "For ZrO2 and its alloys alone, the sizes were off by these amounts: static permittivity −11 to +27% (6 values); optical permittivity +9% (1 value).", "Laboratories differ by up to about half on these permittivities. Stiffnesses, piezoelectric constants, strained films and uncompensated vacancies weren't checked against measurements.", "Against denser k-meshes, in one or two doped cells, the semilocal permittivities, stiffnesses and e33 moved by 0.2% at most, and the shears' e by under 2%, but the one k-point splits tetragonal HfO2's two equal principal values by up to 6%.", "In 16 polar cells VASP, along our DFT code's patterns of shifts, differed on average by 2.9% in the ions' part of ε33, 3.7% in e33 and 0.6% in C33.", "In 3 doped hafnias, the standard deviation between two or three quasi-random arrangements was 0 to 2% in the monoclinic phase's mean static permittivity, 1 to 5% in the polar one's, 18 to 39% in the tetragonal one's and 7 to 43% in e33.", "In 5 doped zirconias, the standard deviation between two or three quasi-random arrangements was 0 to 1% in the monoclinic phase's mean static permittivity, 1 to 10% in the polar one's, 2 to 7% in the tetragonal one's and 3 to 32% in e33."], "phases": {"polar orthorhombic (Pca2₁)": {"mean_static_permittivity": {"r²SCAN+rVV10": 24.9, "r²SCAN": 25.7, "PBEsol": 26.3, "LDA": 24.9, "HSE06": 24.8}, "static_permittivity_11_22_33": {"r²SCAN+rVV10": [21.5, 26.1, 27.0], "r²SCAN": [22.1, 27.1, 27.8], "PBEsol": [22.8, 28.0, 28.1], "LDA": [21.5, 26.3, 26.8], "HSE06": [21.2, 26.1, 27.0]}, "mean_optical_permittivity": {"r²SCAN+rVV10": 4.94, "r²SCAN": 4.91, "PBEsol": 5.38, "LDA": 5.39, "HSE06": 4.55}, "e33_C_per_m2": {"r²SCAN+rVV10": -1.52, "r²SCAN": -1.37, "PBEsol": -1.39, "LDA": -1.55, "HSE06": -1.33}, "e31_C_per_m2": {"r²SCAN+rVV10": -1.26, "r²SCAN": -1.56, "PBEsol": -1.15, "LDA": -0.73, "HSE06": -1.68}, "e32_C_per_m2": {"r²SCAN+rVV10": -1.53, "r²SCAN": -1.52, "PBEsol": -1.41, "LDA": -1.38, "HSE06": -1.46}, "e15_C_per_m2": {"r²SCAN+rVV10": -0.2, "r²SCAN": -0.27, "PBEsol": -0.18, "LDA": -0.07, "HSE06": -0.31}, "e24_C_per_m2": {"r²SCAN+rVV10": 0.66, "r²SCAN": 0.64, "PBEsol": 0.71, "LDA": 0.75, "HSE06": 0.55}, "d33_pm_per_V": {"r²SCAN+rVV10": -2.9, "r²SCAN": -2.1, "PBEsol": -2.6, "LDA": -3.4, "HSE06": -1.9}, "d31_pm_per_V": {"r²SCAN+rVV10": -1.6, "r²SCAN": -3.1, "PBEsol": -1.5, "LDA": 0.4, "HSE06": -3.9}, "d32_pm_per_V": {"r²SCAN+rVV10": -2.6, "r²SCAN": -2.4, "PBEsol": -2.5, "LDA": -2.7, "HSE06": -2.0}, "d15_pm_per_V": {"r²SCAN+rVV10": -2.6, "r²SCAN": -3.9, "PBEsol": -2.6, "LDA": -0.9, "HSE06": -4.6}, "d24_pm_per_V": {"r²SCAN+rVV10": 8.0, "r²SCAN": 7.8, "PBEsol": 9.1, "LDA": 9.2, "HSE06": 6.6}, "d33f_pm_per_V": {"r²SCAN+rVV10": -4.27, "r²SCAN": -3.85, "PBEsol": -4.01, "LDA": -4.25, "HSE06": -3.6}, "C11_C22_C33_GPa": {"r²SCAN+rVV10": [350, 364, 369], "r²SCAN": [327, 363, 370], "PBEsol": [337, 354, 359], "LDA": [371, 371, 375], "HSE06": [320, 376, 380]}, "C23_C13_C12_GPa": {"r²SCAN+rVV10": [127, 116, 138], "r²SCAN": [126, 106, 128], "PBEsol": [126, 116, 136], "LDA": [135, 134, 154], "HSE06": [128, 100, 125]}, "C44_C55_C66_GPa": {"r²SCAN+rVV10": [84, 76, 110], "r²SCAN": [82, 70, 105], "PBEsol": [78, 71, 104], "LDA": [83, 79, 112], "HSE06": [85, 68, 105]}, "Hill_bulk_and_shear_moduli_GPa": {"r²SCAN+rVV10": [205, 99], "r²SCAN": [197, 96], "PBEsol": [200, 94], "LDA": [218, 99], "HSE06": [197, 97]}, "gap_eV": {"r²SCAN+rVV10": 2.35, "r²SCAN": 2.31, "PBEsol": 2.07, "LDA": 2.14, "HSE06": 4.07}, "lattice_constants_A": {"r²SCAN+rVV10": [5.284, 5.08, 5.131], "r²SCAN": [5.301, 5.092, 5.146], "PBEsol": [5.273, 5.073, 5.124], "LDA": [5.226, 5.036, 5.083], "HSE06": [5.292, 5.086, 5.138]}, "what_explains_them_in_r²SCAN+rVV10": {"volume_per_cation_site_A3": 34.43, "density_g_per_cm3": 7.976, "by_element": {"La": {"coordination": 6.7, "bond_A": 2.397, "bader_charge_e": 2.14, "mean_born_charge_e": 4.3, "shift_against_O_pm_per_MV_per_cm": 1.15, "shift_against_O_pm_per_percent_of_strain": -1.96}, "Hf": {"coordination": 6.6, "bond_A": 2.13, "bader_charge_e": 2.72, "mean_born_charge_e": 5.25, "shift_against_O_pm_per_MV_per_cm": 0.88, "shift_against_O_pm_per_percent_of_strain": -1.01}, "Zr": {"coordination": 6.6, "bond_A": 2.146, "bader_charge_e": 2.68, "mean_born_charge_e": 5.33, "shift_against_O_pm_per_MV_per_cm": 0.96, "shift_against_O_pm_per_percent_of_strain": -1.11}, "Ce": {"coordination": 6.9, "bond_A": 2.279, "bader_charge_e": 2.42, "mean_born_charge_e": 5.45, "shift_against_O_pm_per_MV_per_cm": 1.14, "shift_against_O_pm_per_percent_of_strain": -1.58}, "O": {"coordination": 3.3, "bond_A": 2.147, "bader_charge_e": -1.35, "mean_born_charge_e": -2.66}}, "largest_shear_stress_that_the_held_shape_leaves_GPa": 1.0, "anions'_mean_polar_shift_A": 0.262, "vacancies'_and_guest_anions'_sites": [{"what": "anion vacancy", "bonded_sites": ["Hf", "La", "Zr"], "nearest_dopant_A": 2.0}], "effective_polar_frequency_per_cm": 289, "ions'_part_of_the_permittivity_33": {"linear": 22.1, "between fields of ±1 MV/cm": 22.2}, "with_the_ions_clamped": {"e33_C_per_m2": 0.58, "C33_GPa": 420}, "ions'_part_of_e33_C_per_m2": {"linear": -2.1, "between strains of ±0.5%": -2.1}}}, "tetragonal (P4₂/nmc)": {"mean_static_permittivity": {"r²SCAN+rVV10": 42.3, "r²SCAN": 52.8, "PBEsol": 44.6, "LDA": 36.9, "HSE06": 50.9}, "static_permittivity's_principal_values": {"r²SCAN+rVV10": [23.3, 48.6, 55.0], "r²SCAN": [23.2, 55.9, 79.3], "PBEsol": [25.0, 50.8, 58.0], "LDA": [25.4, 37.9, 47.4], "HSE06": [23.0, 53.1, 76.5]}, "mean_optical_permittivity": {"r²SCAN+rVV10": 4.99, "r²SCAN": 4.96, "PBEsol": 5.45, "LDA": 5.46, "HSE06": 4.6}, "Hill_bulk_and_shear_moduli_GPa": {"r²SCAN+rVV10": [198, 67]}, "gap_eV": {"r²SCAN+rVV10": 2.33, "r²SCAN": 2.3, "PBEsol": 2.05, "LDA": 2.08, "HSE06": 3.96}, "lattice_constants_A": {"r²SCAN+rVV10": [5.131, 5.117, 5.192], "r²SCAN": [5.142, 5.129, 5.217], "PBEsol": [5.12, 5.108, 5.176], "LDA": [5.084, 5.066, 5.116], "HSE06": [5.128, 5.119, 5.202]}, "share_of_Hf_and_Zr_with_eight_bonds_of_those_that_vacancies_allow": {"r²SCAN+rVV10": 0.91, "r²SCAN": 0.91, "PBEsol": 0.91, "LDA": 0.91, "HSE06": 0.91}, "what_explains_them_in_r²SCAN+rVV10": {"volume_per_cation_site_A3": 34.08, "density_g_per_cm3": 8.061, "by_element": {"La": {"coordination": 7.8, "bond_A": 2.424, "bader_charge_e": 2.15, "mean_born_charge_e": 4.24, "shift_against_O_pm_per_MV_per_cm": 0.6}, "Hf": {"coordination": 6.5, "bond_A": 2.131, "bader_charge_e": 2.73, "mean_born_charge_e": 5.28, "shift_against_O_pm_per_MV_per_cm": 0.74}, "Zr": {"coordination": 6.8, "bond_A": 2.164, "bader_charge_e": 2.7, "mean_born_charge_e": 5.41, "shift_against_O_pm_per_MV_per_cm": 0.73}, "Ce": {"coordination": 6.9, "bond_A": 2.298, "bader_charge_e": 2.39, "mean_born_charge_e": 5.28, "shift_against_O_pm_per_MV_per_cm": 0.65}, "O": {"coordination": 3.4, "bond_A": 2.163, "bader_charge_e": -1.35, "mean_born_charge_e": -2.68}}, "largest_shear_stress_that_the_held_shape_leaves_GPa": 0.4, "anions'_mean_tetragonal_shift_along_a_b_c_A": [0.1, 0.06, 0.21], "vacancies'_and_guest_anions'_sites": [{"what": "anion vacancy", "bonded_sites": ["Hf", "Hf", "Zr", "Zr"], "nearest_dopant_A": 4.2}], "effective_polar_frequency_per_cm": 212, "ions'_part_of_the_permittivity_33": {"linear": 18.5, "between fields of ±1 MV/cm": 18.6}}}, "monoclinic (P2₁/c)": {"mean_static_permittivity": {"r²SCAN+rVV10": 20.1, "r²SCAN": 20.7, "PBEsol": 21.1, "LDA": 19.8, "HSE06": 20.0}, "static_permittivity's_principal_values": {"r²SCAN+rVV10": [16.9, 21.1, 22.2], "r²SCAN": [17.4, 21.6, 22.9], "PBEsol": [17.7, 22.0, 23.5], "LDA": [16.7, 20.7, 22.1], "HSE06": [17.1, 20.7, 22.2]}, "mean_optical_permittivity": {"r²SCAN+rVV10": 4.81, "r²SCAN": 4.77, "PBEsol": 5.22, "LDA": 5.24, "HSE06": 4.41}, "Hill_bulk_and_shear_moduli_GPa": {"r²SCAN+rVV10": [160, 90]}, "gap_eV": {"r²SCAN+rVV10": 2.11, "r²SCAN": 2.05, "PBEsol": 1.85, "LDA": 1.9, "HSE06": 3.76}, "lattice_constants_A": {"r²SCAN+rVV10": [5.282, 5.145, 5.255], "r²SCAN": [5.326, 5.173, 5.252], "PBEsol": [5.296, 5.15, 5.238], "LDA": [5.233, 5.102, 5.206], "HSE06": [5.336, 5.179, 5.231]}, "what_explains_them_in_r²SCAN+rVV10": {"angles_deg": [90.0, 90.0, 98.1], "volume_per_cation_site_A3": 35.34, "density_g_per_cm3": 7.771, "by_element": {"La": {"coordination": 6.7, "bond_A": 2.383, "bader_charge_e": 2.14, "mean_born_charge_e": 4.29, "shift_against_O_pm_per_MV_per_cm": 0.65}, "Hf": {"coordination": 6.6, "bond_A": 2.129, "bader_charge_e": 2.72, "mean_born_charge_e": 5.18, "shift_against_O_pm_per_MV_per_cm": 0.57}, "Zr": {"coordination": 6.6, "bond_A": 2.142, "bader_charge_e": 2.68, "mean_born_charge_e": 5.26, "shift_against_O_pm_per_MV_per_cm": 0.61}, "Ce": {"coordination": 6.3, "bond_A": 2.267, "bader_charge_e": 2.39, "mean_born_charge_e": 5.47, "shift_against_O_pm_per_MV_per_cm": 0.72}, "O": {"coordination": 3.3, "bond_A": 2.146, "bader_charge_e": -1.35, "mean_born_charge_e": -2.63}}, "largest_shear_stress_that_the_held_shape_leaves_GPa": 0.8, "vacancies'_and_guest_anions'_sites": [{"what": "anion vacancy", "bonded_sites": ["Ce", "Hf", "Zr"], "nearest_dopant_A": 2.1}], "effective_polar_frequency_per_cm": 326, "ions'_part_of_the_permittivity_33": {"linear": 16.1, "between fields of ±1 MV/cm": 16.1}}}}, "changes": {"from": "Hf0.5Zr0.5O2, stress-free", "the polar phase's mean static permittivity": {"r²SCAN+rVV10": 2.0, "r²SCAN": 2.1, "PBEsol": 2.1, "LDA": 2.2, "HSE06": 2.1, "methods_agree_on_the_sign": "yes"}, "the polar phase's e33, in C/m²": {"r²SCAN+rVV10": 0.0, "r²SCAN": 0.0, "PBEsol": 0.05, "LDA": 0.06, "HSE06": 0.02, "methods_agree_on_the_sign": "too close to tell"}, "the polar phase's d33 with its plane clamped, in pm/V": {"r²SCAN+rVV10": -0.39, "r²SCAN": -0.37, "PBEsol": -0.19, "LDA": -0.09, "HSE06": -0.28, "methods_agree_on_the_sign": "yes"}, "the tetragonal phase's mean static permittivity": {"r²SCAN+rVV10": -17.9, "r²SCAN": -24.5, "PBEsol": -18.8, "LDA": -9.3, "HSE06": -12.0, "methods_agree_on_the_sign": "yes"}, "the monoclinic phase's mean static permittivity": {"r²SCAN+rVV10": 1.6, "r²SCAN": 1.9, "PBEsol": 1.7, "LDA": 1.3, "HSE06": 1.9, "methods_agree_on_the_sign": "yes"}}, "r²SCAN+rVV10_structure_of_the_polar_phase": {"cell_A": [[10.568, 0.0, 0.0], [0.0, 10.16, 0.0], [0.0, 0.0, 10.262]], "fractional_positions": {"La": "0.9986 0.0091 0.9998; 0.4911 0.5021 0.4911", "Hf": "0.9837 0.9891 0.5020; 0.0167 0.7529 0.2529; 0.9861 0.4942 0.4997; 0.0151 0.2634 0.7435; 0.7338 0.7639 0.5042; 0.7311 0.2483 0.4956; 0.5183 0.7634 0.7592; 0.5149 0.7588 0.2477; 0.4880 0.4949 0.9994; 0.5133 0.2555 0.7458; 0.2634 0.9851 0.2553; 0.2348 0.7511 0.9987; 0.2289 0.7589 0.5026; 0.2530 0.2627 0.9864", "Zr": "0.0142 0.7573 0.7519; 0.9837 0.4831 0.0017; 0.0096 0.2634 0.2696; 0.7648 0.9923 0.7505; 0.7664 0.9860 0.2536; 0.7387 0.7612 0.0088; 0.7641 0.4889 0.2509; 0.7289 0.2571 0.9978; 0.4800 0.9894 0.0021; 0.4822 0.9869 0.5016; 0.5118 0.2526 0.2471; 0.2640 0.9873 0.7518; 0.2660 0.4946 0.7479; 0.2605 0.4904 0.2398; 0.2366 0.2560 0.4987", "Ce": "0.7574 0.5004 0.7447", "O": "0.8643 0.8584 0.8750; 0.8817 0.8538 0.6258; 0.8681 0.8521 0.3785; 0.8827 0.8455 0.1326; 0.9356 0.5930 0.8316; 0.8256 0.5942 0.5581; 0.9311 0.5852 0.3186; 0.8171 0.5853 0.0725; 0.8728 0.3445 0.8796; 0.8878 0.3556 0.6206; 0.8662 0.3526 0.3798; 0.8864 0.3503 0.1303; 0.9268 0.0954 0.7951; 0.8145 0.0831 0.5587; 0.9356 0.0854 0.3155; 0.8086 0.0965 0.0788; 0.6130 0.8999 0.8815; 0.6311 0.8986 0.6284; 0.6150 0.8849 0.3798; 0.6324 0.8932 0.1306; 0.6782 0.6674 0.8422; 0.5950 0.6601 0.6066; 0.6695 0.6468 0.3371; 0.5685 0.6591 0.0773; 0.6074 0.3873 0.8754; 0.6374 0.3718 0.6243; 0.6251 0.3757 0.3625; 0.6343 0.3927 0.1201; 0.6762 0.1563 0.8216; 0.5625 0.1526 0.5704; 0.6772 0.1456 0.3239; 0.5572 0.1569 0.0701; 0.3653 0.8550 0.8784; 0.3842 0.8547 0.6298; 0.3643 0.8481 0.3776; 0.3842 0.8550 0.1258; 0.4355 0.5936 0.8229; 0.3098 0.6014 0.5820; 0.4194 0.5923 0.2894; 0.3122 0.5791 0.0565; 0.3705 0.3596 0.8684; 0.3744 0.3431 0.6259; 0.3567 0.3485 0.3596; 0.3881 0.3549 0.1156; 0.4202 0.0970 0.8291; 0.3128 0.0849 0.5715; 0.4287 0.0837 0.3191; 0.2919 0.0880 0.0742; 0.1242 0.8807 0.8712; 0.1301 0.8953 0.6249; 0.1137 0.8910 0.3770; 0.1420 0.8739 0.1333; 0.1797 0.6534 0.8261; 0.0651 0.6594 0.5754; 0.1786 0.6515 0.3322; 0.0756 0.6381 0.0862; 0.1213 0.3908 0.8740; 0.1329 0.3943 0.6225; 0.1148 0.3949 0.3744; 0.1302 0.3480 0.1192; 0.1663 0.1474 0.8402; 0.0664 0.1598 0.5668; 0.1750 0.1508 0.3183"}}, "run_times": ["one phase's search with PET-MAD, and its r²SCAN+rVV10 relaxations in our DFT code, 6 runs (95 atoms): 658 to 3,363 s each on 8 vCPUs (AMD EPYC 9755).", "r²SCAN+rVV10 relaxations and responses to fields and strains, for 3 phases, in our DFT code (95 atoms): 6,833 s on 16 vCPUs (Intel Xeon).", "the phases relaxed again in r²SCAN, in our DFT code, with steps from PET-MAD (95 atoms): 254 s on 8 vCPUs (Intel Xeon).", "r²SCAN relaxations and responses to fields and strains, for 3 phases, in our DFT code (95 atoms): 1,678 s on 16 vCPUs (AMD EPYC).", "the phases relaxed again in PBEsol, in our DFT code, with steps from PET-MAD (95 atoms): 290 s on 8 vCPUs (Intel Xeon).", "PBEsol relaxations and responses to fields and strains, for 3 phases, in our DFT code (95 atoms): 1,465 s on 16 vCPUs (AMD EPYC).", "the phases relaxed again in LDA, in our DFT code, with steps from PET-MAD (95 atoms): 327 s on 8 vCPUs (Intel Xeon).", "LDA relaxations and responses to fields and strains, for 3 phases, in our DFT code (95 atoms): 1,122 s on 16 vCPUs (AMD EPYC).", "HSE06 relaxations and responses to fields and strains, for 3 phases, in our DFT code (95 atoms): 19,155 s on 16 vCPUs (AMD EPYC)."]}